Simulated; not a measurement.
{"formula": "Sc3NbSn2C2", "space_group": "P3m1", "property": "Bader charges", "method": {"name": "r²SCAN, with Bader's analysis of the density", "program": "our DFT code", "known_error": "In our tests on over 100 crystals, our DFT code's and VASP's mean charges of an element differed by 0.01 e in the median, and by about 0.3 e at most, in perchlorates, where our DFT code's match a calculation with all the electrons."}, "notes": ["Sites are numbered by element in the order of the structure's list, and are given only where an element's atoms differ by 0.05 e or more.", "A Bader charge is not an oxidation state: in a salt it's usually smaller, and in an alloy it also counts how the atoms share the space.", "Our own script averages the atoms' charges, and gives any maximum of the density on a bond between two like atoms of a non-metal or metalloid to those atoms.", "Electrons between the atoms, as in an electride, count as an atom's unless the density has a maximum there.", "The values leave out spin–orbit coupling."], "values": {"mean_charges_e": {"Sc": 1.61, "Nb": 1.32, "Sn": -0.94, "C": -2.14}, "charges_of_unlike_sites_e": {"Sn1": -0.82, "Sn2": -1.05, "C1": -2.24, "C2": -2.03}, "mean_basin_volumes_Å3": {"Sc": 10.8, "Nb": 14.5, "Sn": 30.1, "C": 16.1}}, "structure": {"cell": {"a": 3.32, "c": 14.589}, "sites": [["Sc", "1a", 0, 0, 0], ["Sc", "1a", 0, 0, 0.34], ["Sc", "1b", "1/3", "2/3", 0.5062], ["Nb", "1b", "1/3", "2/3", 0.836], ["Sn", "1a", 0, 0, 0.6785], ["Sn", "1b", "1/3", "2/3", 0.1688], ["C", "1c", "2/3", "1/3", 0.4239], ["C", "1c", "2/3", "1/3", 0.9139]], "relaxed_in": "r²SCAN", "starting_structure": "a calculated one from the Open Quantum Materials Database"}, "ground_state": {"method": "r²SCAN", "program": "our DFT code", "energy_above_hull_meV_per_atom": 37, "magnetic_order": "none"}, "run_times": {"this_property": ["Our DFT code, r²SCAN single point with Bader charges (8 atoms, 900 k-points): 31 s on 4 vCPUs (AMD EPYC)."]}}